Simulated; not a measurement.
{"title": "Selective deposition: RuO₄ [ruthenium tetroxide] on a layer of the inhibitor thiophene on bare Ru(0001)", "layer": {"each_molecule_binds_by": "thiophene → C₄H₄S*", "molecules_in_the_full_cell": 4, "molecules_per_nm2": 2.5, "note": "The layer is taken as given here, whether or not it would form and last at a process's temperature."}, "notation": "A star marks what is bound to the surface, and an inhibitor's group is written as its formula in square brackets.", "series": [{"series": "Selective deposition: RuO₄ [ruthenium tetroxide] on a layer of thiophene on each surface", "what_changes": "the surface"}, {"series": "Selective deposition: each precursor on a layer of thiophene on bare Ru(0001)", "what_changes": "the precursor"}, {"series": "Selective deposition: RuO₄ [ruthenium tetroxide] on a layer of each inhibitor on bare Ru(0001)", "what_changes": "the inhibitor"}], "method": {"slab": "The slab was cut from the bulk crystal, with 4 atomic layers. The lowest 2 are held at the bulk's places. Its pattern was then repeated in a wider cell. Learned potentials proposed the layer's packing. For this record DFT relaxed all but the 50 held atoms of the slab's 136 (Ru₁₀₀C₁₆H₁₆S₄), in a periodic cell of 13.49 by 13.49 Å at 120° (1.57 nm²) that is 22.5 Å high. Those atoms and that height are the full layer's.", "dft": "Plane-wave PAW DFT, with a cutoff of 540 eV (around which the plane waves fade out), a 2×2 mesh of k-points shifted from Γ by 0.5 and 0.5 of a step, Gaussian smearing of 0.2 eV and a dipole correction. Each gas is one molecule in a box, at the same cutoff. Structures were converged on r²SCAN+rVV10's own forces, to 0.05 eV/Å, or at worst 0.1, unless a doubt says otherwise, by our optimiser, in which a learned potential only chooses the next point. Each energy is then a single point with a search for lower electronic states, magnetic ones included. The values in optB88-vdW and rev-vdW-DF2 are such single points on r²SCAN+rVV10's structures, and not those methods' own minima or saddles.", "search": "The structures were proposed by the potential PET-MAD (PET-MAD-S 1.6, learned from r²SCAN without spin), with D3(BJ) added. For binding, the whole precursor was dropped on the layer from up to 32 starts, and the lowest were briefly annealed with the layer. A reaction's own start counts as bound too, unless the potential's way in to it has a hump that would hinder it. A lower start behind such a hump is noted, or listed as a reaction if it binds by over 1.8 eV. Each search's energies count from the lowest, in DFT, of a few forms of the layer alone, among them any lower one that it had itself made. These reactions were searched, unless a note says otherwise: the sort that is fastest on the clean face and up to two others, at the roomiest places that the layer leaves, and the likeliest of a few sorts of attack on the inhibitor. For each, the precursor was lowered into the layer from up to 32 starts, held with its bonds half made, and annealed. The lowest structures were climbed to saddles, or scanned along those bonds. Where the top was low, the precursor was also drawn back out by stages, to look for a higher point on its way in. DFT then converged the best path's top and its products, but didn't follow the path between them. A saddle has a negative curvature in DFT along the reacting bonds, and may have soft unstable motions besides. Where none was reached, the top is a structure that springs held, without the springs' energy, which can lie above or below the true saddle. Where the way in has a top too, the values are for the one whose free energy at 500 K is estimated to be higher, and each rate takes whichever is higher by its own method and temperature. A second learned potential also annealed some of the best structures, and its structure is used where DFT found that clearly lower. A lower pose or path, or another reaction altogether, may exist.", "states": "All of these are r²SCAN+rVV10's, unless a key names another method. An atom's number is its place in the cell, and a bonded neighbour is any atom within about 1.3 times the sum of the covalent radii, which at a saddle can be a mere contact. Energies count from the surface before the step, with any arriving gas far away. Atoms' moments are Hirshfeld's. The dipole is the whole cell's, and is positive where its positive end is on top. The room above a site is the mean distance to the inhibitors' nearest heavy atom from points 1.5, 3 and 4.5 Å above it, each counted up to 6 Å. Positions are those of the precursor and the atoms that hold it, with the vacuum along +z.", "rates": "Rates are by transition-state theory, from each named method's energies on r²SCAN+rVV10's structures, with a value for each temperature. The spread is the range of the methods' logarithms. rev-vdW-DF2 and optB88-vdW are close kin, so their agreement shows little. Gases are ideal, with their translation, rigid rotation, symmetry number and spin. Vibrations from the clean face are r²SCAN+rVV10's harmonic ones for the same sort of state without the inhibitor, so they leave out any entropy that crowding takes. Estimated vibrations come from a rule of ours, which turns a gas's rigid motions into soft vibrations and is fitted to calculated ones, so their prefactors are only typical ones. On 919 calculated states, most of them outside that fit, it misses the free energy's thermal part by 12% on average (about 13-fold in a rate at 280 °C), and by far more with bulky ligands, so it's shifted to match a like calculated state where there is one. Every site is taken to cover 0.2 nm², to match the calculated one, to ignore its neighbours and to trap each molecule that strikes it while it's empty. Desorption follows from that by detailed balance. “At once” marks a constant over kT/h, about 10¹³ s⁻¹, where this theory fails and no spread is given. A reaction's rate is how fast an unreacted site is converted for good, if that were its only reaction. A product can fall back until its by-product leaves, or until a further step uses it up, which is assumed to take a second. Only the time that a site spends unreacted is counted, so a rate can exceed that step's. A reaction with no barrier, whose product lies below the bound molecule, is taken straight from the gas, with no wait as that molecule, so its rate is an upper limit. The rate includes the wait for a molecule, so it can't exceed the collisions, and methods that all reach that limit may still differ on the barrier. Tunnelling, other conformers and a weakly bound molecule's free gliding are left out, so the spread isn't the whole error. These are single steps on an ideal face, and not rates of growth."}, "known_errors": ["This method's transition states missed our check against measurements: r²SCAN+rVV10 put 18 of 19, mostly of small molecules on silicon and metals, lower against the gas than experiments do, and was off by 0.38 eV on average (76% of their mean size, or 3.7 decades in a rate at 250 °C), and rev-vdW-DF2 by 0.30 eV (59%). A second check judged r²SCAN+rVV10's mean errors by pass marks that we fixed beforehand. Its measurements are mostly of small molecules, and its desorptions mostly of weakly bound ones, near 200 K. The 55 free-energy barriers to desorption from metals were 22% off, mostly too high, which passes, but is no better than guessing one value for all (rev-vdW-DF2 was 30% off, mostly too low, and misses). Without Au and Ag r²SCAN+rVV10's error is 32%, which would miss. The 31 on bare oxides and graphite were 18% off, which passes (rev-vdW-DF2 was 29% off, and misses). The 20 prefactors of desorption were 1.5 decades off, mostly too high, which only just passes, but is no better than guessing one value for all. The 16 free-energy barriers to a first reaction on metals were 26% off, mostly too low, which misses (rev-vdW-DF2 was 26% off, mostly too low, and misses). The 14 free-energy barriers to a layer's decomposition on metals were 51% off, mostly too high, which misses, and is no better than guessing one value for all (rev-vdW-DF2 was 50% off, and misses). The worst was four times too high, in a perfect layer that left its fragments no free site, and 3 more layers gave no value. The 10 chances that a precursor reacts at a collision were 4.2 decades off, too high in 8, which misses, and is no better than guessing one value for all (rev-vdW-DF2 was 4.0 decades off, too high in 8, and misses). About half of those references are our estimates from the dose that saturates a face, whereas the calculation is for its best site. The 12 chances that H₂ or CH₄ reacts at a collision with a metal were 1.6 decades off, too high in 12, which passes (rev-vdW-DF2 was 1.0 decades off, too high in 10, and passes). The 43 full layers' densities were 27% off, which misses. On metals the outcome was right for 42 of 43 molecules that react on heating, and 18 of 27 that leave whole, which misses. Another 5 of its slowest cases hadn't ended. No rate was checked for a precursor of Mo, Ru or Hf, on a native oxide, or for any precursor on a layer.", "The layer is one packing in a small periodic cell, on an ideal slab, and a missing molecule repeats in every cell. A real layer has a range of gaps, and boundaries and dirt, and can spread aside to make room. A co-reactant can also change it, as by hydrolysing a silane's remaining ligands. So these numbers don't say whether a real film grows. No barrier in a layer has been checked against a measurement.", "Forty cases on layers were searched again, from another seed and with twice the effort. In r²SCAN+rVV10, 76 bound states moved by 0.06 eV on average (5% of the binding), and three were lower by 0.2 to 0.9 eV. 126 reactions' tops moved by 0.15 eV (13% of their mean distance from the gas's level): 12 were lower by 0.2 to 1.3 eV, and 14 higher by 0.2 to 1.0. So the fastest rate at 250 °C moved over a hundredfold on 17 of 75 faces. Both searches share their potentials and their rules for sites, and can miss the same path.", "Outside the rates, energies are electronic ones, extrapolated to no smearing, with no zero-point, thermal or entropy terms and no spin–orbit coupling. They hold for this slab and coverage, and the slab's size wasn't varied for this case.", "These are calculated steps on ideal slabs, and no forecast of whether or where a film grows, even where the methods agree. A rule that we built on such steps called 22 of 50 published cases of selective deposition rightly (44%), where always saying “no selectivity” gets 25."], "on_the_full_layer": {"the_layer_alone": {"room_above_the_roomiest_site_Å": 3.6, "work_function_eV": 3.76, "dipole_e_Å": 1.19}, "binding": {"value": {"quantity": "adsorption energy of the whole precursor, which is negative where it binds", "eV": {"r²SCAN+rVV10": -3.0, "optB88-vdW": -2.71, "rev-vdW-DF2": -2.57}, "agreement": "The slab's 3 methods with dispersion agree on the sign, and span 0.43 eV, or 14% of r²SCAN+rVV10's value."}, "held_by": "bonding of its O to the face's Ru", "shortest_distances_Å": {"its O to the face's Ru": 1.99}, "height_of_its_Ru_above_the_undisturbed_layer's_highest_heavy_atom_Å": 0.8, "bader_charge_of_the_bound_molecule_e": -1.18}, "reactions": [{"sort": "scission of its Ru–O bond", "equation": "RuO₄ → RuO₃* + O*, where the product has changes beyond this equation (1 more O parted from the Ru)", "outcome": "DFT converged a saddle. On the way in between the inhibitors, the potential found no hump that lay above both its own top of the reaction and a level 1.1 eV under the gas.", "doubts": ["Some of these results are doubtful; see the notes after them."], "values": [{"quantity": "energy of the saddle, from the layer and the gas apart", "eV": {"r²SCAN+rVV10": -2.63, "optB88-vdW": -2.22, "rev-vdW-DF2": -2.1}, "agreement": "The slab's 3 methods with dispersion agree on the sign, and span 0.53 eV, or 20% of r²SCAN+rVV10's value."}, {"quantity": "barrier, from the bound precursor to the saddle", "eV": {"r²SCAN+rVV10": 0.36, "optB88-vdW": 0.49, "rev-vdW-DF2": 0.47}, "agreement": "The slab's 3 methods with dispersion span 0.13 eV, or 36% of r²SCAN+rVV10's value."}, {"quantity": "that top less the same reaction's on the clean face, each from its own reactants apart, in its own cell and at its own best site, which needn't be the same one", "eV": {"r²SCAN+rVV10": 2.63, "optB88-vdW": 2.34, "rev-vdW-DF2": 2.44}, "agreement": "The slab's 3 methods with dispersion agree on the sign, and span 0.29 eV, or 11% of r²SCAN+rVV10's value."}, {"quantity": "reaction energy with all the products on the surface, from the layer and the gas apart", "eV": {"r²SCAN+rVV10": -3.52, "optB88-vdW": -3.0, "rev-vdW-DF2": -2.93}, "agreement": "The slab's 3 methods with dispersion agree on the sign, and span 0.59 eV, or 17% of r²SCAN+rVV10's value."}], "states": [{"state": "the reaction's top", "energy_eV": -2.63, "lengths_Å": {"Ru137–O141": 2.38, "O141–Ru92": 1.97}, "height_of_its_Ru_above_the_undisturbed_layer's_highest_heavy_atom_Å": -0.1, "bonded_neighbours_Å": {"Ru92": "O141 1.97, O138 2.02, 10 Ru at 2.56 to 2.76", "Ru137": "O139 1.68, O140 1.82, O138 2.14, O141 2.38, Ru92 2.62, Ru97 2.71, Ru93 3.10", "O141": "Ru92 1.97, Ru88 1.99, Ru87 2.16, Ru137 2.38"}, "bader_charges_e": {"Ru92": 0.4, "Ru137": 1.45, "O141": -0.92}, "moments_muB": {"cell": 0.7, "Ru92": 0.0, "Ru137": 0.44, "O141": -0.01}, "work_function_eV": 4.12, "dipole_e_Å": 0.88}, {"state": "the products on the surface", "energy_eV": -3.52, "lengths_Å": {"Ru137–O141": 3.36, "O141–Ru92": 1.97}, "height_of_its_Ru_above_the_undisturbed_layer's_highest_heavy_atom_Å": -0.2, "bonded_neighbours_Å": {"Ru92": "O138 1.97, O141 1.97, 10 Ru at 2.62 to 2.92", "Ru137": "O139 1.68, O140 1.85, S113 2.32, C114 2.52, Ru97 2.53, Ru93 2.77, Ru92 2.92", "O141": "Ru88 1.96, Ru92 1.97, Ru87 2.01"}, "bader_charges_e": {"Ru92": 0.51, "Ru137": 1.22, "O141": -0.86}, "work_function_eV": 4.16, "dipole_e_Å": 0.84}], "positions_Å": {"the reaction's top": "Ru87 6.75 5.41 12.34; Ru88 4.03 5.40 12.40; Ru91 8.10 7.88 12.63; Ru92 5.41 7.79 12.27; Ru93 2.69 7.77 12.33; Ru96 6.70 10.12 12.29; Ru97 4.01 10.12 12.73; Ru137 4.61 8.36 14.70; O138 6.49 8.67 13.73; O139 5.09 9.03 16.16; O140 3.01 7.59 14.28; O141 5.29 6.35 13.62"}, "notes_on_the_results": {"doubts": ["Its saddle wasn't followed down to the reactants and the products.", "Bonds that the equation doesn't show have changed in the products on the surface (Ru137–O138 parted), and its energy includes that."]}}], "not_searched": ["No further reaction was searched, since in the learned potential the precursor reacts freely with the face itself."], "rates": {"celsius": [150, 250, 350], "gas_pressure_Pa": 10, "log10_collisions_with_a_site_per_second": [4.3, 4.3, 4.2], "the_whole_molecule": {"vibrations": "estimated", "entropy_of_adsorption_J_per_mol_K_at_250_C_and_1_bar": -185, "desorption": {"log10_prefactor_per_second_at_250_C": 17.7, "arrhenius_activation_energy_eV_at_250_C": {"r²SCAN+rVV10": 2.98, "rev-vdW-DF2": 2.56, "optB88-vdW": 2.69}, "log10_rate_constant_per_second": {"r²SCAN+rVV10": [-17.8, -11.0, -6.4], "rev-vdW-DF2": [-12.7, -6.9, -3.0], "optB88-vdW": [-14.4, -8.2, -4.1], "spread": [5.1, 4.1, 3.4]}}, "log10_share_of_sites_taken_if_it_did_not_react": {"r²SCAN+rVV10": [0.0, 0.0, 0.0], "rev-vdW-DF2": [0.0, 0.0, 0.0], "optB88-vdW": [0.0, 0.0, 0.0], "spread": [0.0, 0.0, 0.0]}}, "reactions": [{"equation": "RuO₄ → RuO₃* + O*, where the product has changes beyond this equation (1 more O parted from the Ru)", "vibrations": "from the clean face and estimated", "over_its_transition_state_from_the_bound_molecule": {"log10_prefactor_per_second_at_250_C": 13.2, "arrhenius_activation_energy_eV_at_250_C": {"r²SCAN+rVV10": 0.41, "rev-vdW-DF2": 0.52, "optB88-vdW": 0.53}, "log10_rate_constant_per_second": {"r²SCAN+rVV10": [8.3, 9.2, 9.9], "rev-vdW-DF2": [7.0, 8.2, 9.0], "optB88-vdW": [6.9, 8.1, 8.9], "spread": [1.4, 1.1, 1.0]}}, "log10_reverse_rate_constant_per_second": {"r²SCAN+rVV10": [1.9, 4.0, 5.4], "rev-vdW-DF2": [2.6, 4.5, 5.8], "optB88-vdW": [3.3, 5.1, 6.3], "spread": [1.4, 1.1, 0.9]}, "log10_chance_that_a_colliding_molecule_reacts_before_it_leaves": {"r²SCAN+rVV10": [0.0, 0.0, 0.0], "rev-vdW-DF2": [0.0, 0.0, 0.0], "optB88-vdW": [0.0, 0.0, 0.0], "spread": [0.0, 0.0, 0.0]}, "log10_rate_per_site_per_second": {"r²SCAN+rVV10": [4.3, 4.2, 4.0], "rev-vdW-DF2": [4.0, 3.5, 3.1], "optB88-vdW": [3.5, 3.0, 2.6], "spread": [0.8, 1.2, 1.4]}}]}}, "on_the_layer_with_one_molecule_missing": {"the_layer_alone": {"room_above_the_roomiest_site_Å": 3.7, "work_function_eV": 3.99, "dipole_e_Å": 1.0}, "binding": {"value": {"quantity": "adsorption energy of the whole precursor, which is negative where it binds", "eV": {"r²SCAN+rVV10": -3.97, "optB88-vdW": -3.4, "rev-vdW-DF2": -3.32}, "agreement": "The slab's 3 methods with dispersion agree on the sign, and span 0.65 eV, or 16% of r²SCAN+rVV10's value."}, "held_by": "bonding of its O to the face's Ru and bonding of its Ru to the face's Ru", "shortest_distances_Å": {"its O to the face's Ru": 1.91}, "height_of_its_Ru_above_the_undisturbed_layer's_highest_heavy_atom_Å": 0.5, "bader_charge_of_the_bound_molecule_e": -1.85}, "reactions": [{"sort": "scission of its Ru–O bond", "equation": "RuO₄ → RuO₃* + O*, where the product has changes beyond this equation (1 more O parted from the Ru)", "outcome": "DFT converged a saddle. On the way in between the inhibitors, the potential found no hump that lay above both its own top of the reaction and a level 1.1 eV under the gas. That top lies below the bound precursor, so no barrier from there was found.", "doubts": ["Some of these results are doubtful; see the notes after them."], "values": [{"quantity": "energy of the saddle, from the layer and the gas apart", "eV": {"r²SCAN+rVV10": -4.37, "optB88-vdW": -3.73, "rev-vdW-DF2": -3.7}, "agreement": "The slab's 3 methods with dispersion agree on the sign, and span 0.67 eV, or 15% of r²SCAN+rVV10's value."}, {"quantity": "that top less the same reaction's on the clean face, each from its own reactants apart, in its own cell and at its own best site, which needn't be the same one", "eV": {"r²SCAN+rVV10": 0.89, "optB88-vdW": 0.83, "rev-vdW-DF2": 0.83}, "agreement": "The slab's 3 methods with dispersion agree on the sign, and span 0.06 eV, or 7% of r²SCAN+rVV10's value."}, {"quantity": "reaction energy with all the products on the surface, from the layer and the gas apart", "eV": {"r²SCAN+rVV10": -4.72, "optB88-vdW": -4.02, "rev-vdW-DF2": -3.99}, "agreement": "The slab's 3 methods with dispersion agree on the sign, and span 0.73 eV, or 15% of r²SCAN+rVV10's value."}], "states": [{"state": "the reaction's top", "energy_eV": -4.37, "lengths_Å": {"Ru128–O132": 2.35, "O132–Ru89": 2.01}, "height_of_its_Ru_above_the_undisturbed_layer's_highest_heavy_atom_Å": -0.1, "bonded_neighbours_Å": {"Ru89": "O132 2.01, O129 2.05, 10 Ru at 2.52 to 2.78", "Ru128": "O130 1.68, O131 1.81, O132 2.35, Ru89 2.52, Ru94 2.70, Ru90 2.74", "O132": "Ru89 2.01, Ru93 2.01, Ru88 2.31, Ru128 2.35"}, "bader_charges_e": {"Ru89": 0.4, "Ru128": 1.25, "O132": -0.91}, "work_function_eV": 4.31, "dipole_e_Å": 0.71}, {"state": "the products on the surface", "energy_eV": -4.72, "lengths_Å": {"Ru128–O132": 3.05, "O132–Ru89": 2.04}, "height_of_its_Ru_above_the_undisturbed_layer's_highest_heavy_atom_Å": -0.1, "bonded_neighbours_Å": {"Ru89": "O132 2.04, O129 2.04, 10 Ru at 2.57 to 2.80", "Ru128": "O130 1.68, O131 1.78, Ru90 2.53, Ru89 2.57, Ru94 2.80", "O132": "Ru93 1.95, Ru88 2.03, Ru89 2.04"}, "bader_charges_e": {"Ru89": 0.41, "Ru128": 1.16, "O132": -0.88}, "work_function_eV": 4.33, "dipole_e_Å": 0.69}], "notes_on_the_results": {"doubts": ["Its saddle wasn't followed down to the reactants and the products.", "Bonds that the equation doesn't show have changed in the reaction's top (Ru128–O129 parted), and its energy includes that.", "Bonds that the equation doesn't show have changed in the products on the surface (Ru128–O129 parted), and its energy includes that."]}}, {"sort": "the reaction of a pose as DFT relaxed it", "equation": "RuO₄ → its products* (Ru–O parted)", "outcome": "A pose that the learned potential had reached from the gas, with springs keeping the precursor whole, reacted as DFT relaxed it. No barrier before that pose was searched for.", "values": [{"quantity": "reaction energy with all the products on the surface, from the layer and the gas apart", "eV": {"r²SCAN+rVV10": -5.05, "optB88-vdW": -4.47, "rev-vdW-DF2": -4.43}, "agreement": "The slab's 3 methods with dispersion agree on the sign, and span 0.62 eV, or 12% of r²SCAN+rVV10's value."}], "states": [{"state": "the products on the surface", "energy_eV": -5.05, "height_of_its_Ru_above_the_undisturbed_layer's_highest_heavy_atom_Å": 0.2, "bonded_neighbours_Å": {"Ru128": "O132 1.68, O130 1.82, O131 1.82, Ru89 2.55, Ru93 2.94, Ru94 3.01"}, "bader_charges_e": {"Ru128": 1.53}, "work_function_eV": 4.39, "dipole_e_Å": 0.64}], "positions_Å": {"the products on the surface": "Ru85 -0.04 3.17 12.31; Ru89 1.30 5.42 12.51; Ru90 -1.31 5.39 12.31; Ru93 2.76 7.76 12.32; Ru94 -0.03 7.84 12.37; Ru128 1.44 6.68 14.73; O129 -0.14 4.58 13.72; O130 2.94 7.62 14.29; O131 -0.01 7.72 14.33; O132 1.42 5.56 15.97"}}], "not_searched": ["No further reaction was searched, since in the learned potential the precursor reacts freely with the face itself."], "note_on_the_rates": "The bound precursor hardly leaves at these temperatures, so its metal is taken up however slowly it then reacts.", "rates": {"celsius": [150, 250, 350], "gas_pressure_Pa": 10, "log10_collisions_with_a_site_per_second": [4.3, 4.3, 4.2], "the_whole_molecule": {"vibrations": "estimated", "entropy_of_adsorption_J_per_mol_K_at_250_C_and_1_bar": -185, "desorption": {"log10_prefactor_per_second_at_250_C": 17.7, "arrhenius_activation_energy_eV_at_250_C": {"r²SCAN+rVV10": 3.95, "rev-vdW-DF2": 3.3, "optB88-vdW": 3.38}, "log10_rate_constant_per_second": {"r²SCAN+rVV10": [-29.4, -20.3, -14.2], "rev-vdW-DF2": [-21.6, -14.0, -9.0], "optB88-vdW": [-22.6, -14.9, -9.6], "spread": [7.8, 6.3, 5.2]}}, "log10_share_of_sites_taken_if_it_did_not_react": {"r²SCAN+rVV10": [0.0, 0.0, 0.0], "rev-vdW-DF2": [0.0, 0.0, 0.0], "optB88-vdW": [0.0, 0.0, 0.0], "spread": [0.0, 0.0, 0.0]}}, "reactions": [{"equation": "RuO₄ → RuO₃* + O*, where the product has changes beyond this equation (1 more O parted from the Ru)", "vibrations": "from the clean face and estimated", "over_its_transition_state_from_the_bound_molecule": {"log10_rate_constant_per_second": {"r²SCAN+rVV10": ["at once", "at once", "at once"], "rev-vdW-DF2": ["at once", "at once", "at once"], "optB88-vdW": ["at once", "at once", "at once"]}}, "log10_rate_per_site_per_second_if_it_were_the_only_reaction": {"r²SCAN+rVV10": [4.3, 4.3, 4.2], "rev-vdW-DF2": [4.3, 4.3, 4.2], "optB88-vdW": [4.3, 4.2, 4.2], "spread": [0.0, 0.1, 0.0]}}, {"equation": "RuO₄ → its products* (Ru–O parted)", "note": "No barrier was found on the path to its product, so its rate is an upper limit.", "vibrations": "estimated", "log10_chance_that_a_colliding_molecule_reacts_before_it_leaves": {"r²SCAN+rVV10": [0.0, 0.0, 0.0], "rev-vdW-DF2": [0.0, 0.0, 0.0], "optB88-vdW": [0.0, 0.0, 0.0], "spread": [0.0, 0.0, 0.0]}, "log10_rate_per_site_per_second_if_it_were_the_only_reaction": {"r²SCAN+rVV10": [4.3, 4.3, 4.2], "rev-vdW-DF2": [4.3, 4.3, 4.2], "optB88-vdW": [4.3, 4.3, 4.2], "spread": [0.0, 0.0, 0.0]}}]}}, "run_times": ["annealing of the layer with the learned potential PET-MAD and D3(BJ), 2 runs (127 to 136 atoms): 324 to 341 s each on 16 vCPUs (Intel Xeon).", "search for the precursor's poses on the layer with the learned potential PET-MAD and D3(BJ), 2 runs (132 to 141 atoms): 689 to 1,044 s each on 16 vCPUs (AMD EPYC).", "search for the precursor's reaction in the layer with the learned potential PET-MAD and D3(BJ), 2 runs (132 to 141 atoms): 1,707 to 2,627 s each on 16 vCPUs (AMD EPYC).", "r²SCAN+rVV10 relaxation of a molecule in the DFT code, with the learned potential PET-MAD choosing the steps (5 atoms): 27 s on 8 vCPUs (AMD EPYC).", "r²SCAN+rVV10 single point of a molecule in the DFT code, with a search for lower electronic states (5 atoms): 35 s on 8 vCPUs (AMD EPYC).", "r²SCAN+rVV10 relaxation, with the learned potential PET-MAD choosing the steps, 10 runs (127 to 141 atoms): 86 to 1,074 s each on 16 vCPUs (AMD EPYC, Intel Xeon).", "anneals by molecular dynamics, and relaxations with a learned potential, and not DFT, 4 runs (132 to 141 atoms): 47 to 166 s each on one shared H100.", "r²SCAN+rVV10 single point, with a search for lower electronic states, 9 runs (127 to 141 atoms): 1,181 to 6,776 s each on 16 vCPUs (AMD EPYC, Intel Xeon).", "r²SCAN+rVV10 search for a saddle in the DFT code, with the learned potential PET-MAD choosing the steps, 2 runs (132 to 141 atoms): 975 to 1,016 s each on 16 vCPUs (Intel Xeon).", "rev-vdW-DF2 single point, with a search for lower electronic states, 8 runs (127 to 141 atoms): 535 to 1,697 s each on 16 vCPUs (AMD EPYC, Intel Xeon).", "optB88-vdW single point, with a search for lower electronic states, 8 runs (127 to 141 atoms): 526 to 1,261 s each on 16 vCPUs (AMD EPYC, Intel Xeon).", "rev-vdW-DF2 single point of a molecule in the DFT code, with a search for lower electronic states (5 atoms): 14 s on 8 vCPUs (AMD EPYC).", "optB88-vdW single point of a molecule in the DFT code, with a search for lower electronic states (5 atoms): 13 s on 8 vCPUs (AMD EPYC).", "rev-vdW-DF2 single point, with a search for lower electronic states (141 atoms): 734 s on 32 vCPUs (Intel Xeon).", "optB88-vdW single point, with a search for lower electronic states (141 atoms): 908 s on 32 vCPUs (Intel Xeon)."]}